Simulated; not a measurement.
{"film": "amorphous Ga–Zn oxide (Ga:Zn = 1:2)", "defect": "one added H", "method": "Plane-wave PAW DFT in VASP 6.6.1, with the potentials In_d, Ga_d_GW, Zn, O and H, at 450 eV, in a periodic amorphous cell of about 72 metal atoms, made self-consistent at the one k-point (¼, ¼, ¼). Each run begins with a rough one in PBEsol, which in a charged cell gives a BRMIX warning, as it starts from neutral atoms. Every run is a single point at a structure that r²SCAN relaxed in our DFT code, in a cell that a learned potential had quenched. A defect's structure is a minimum from a search about one site. It needn't be the lowest there, nor its charge the stable one. The cell has one defect for about 100 O, and a uniform background cancels any charge. Its O are matched to the perfect film's by the least movement, which also names any vacant site, and a distance from the defect is from the nearest of that site and its H. r²SCAN and LAK are meta-GGAs, and HSE06 is a screened hybrid. A quadrupole coupling, as NMR sees it, is C_Q = eQV_zz/h, where V_zz is the largest principal value in size of the electric field gradient at the nucleus, with the atoms at rest and no spin. η is that tensor's asymmetry, from 0 to 1, and near 1 the sign of C_Q means little. Q is 2.85783 for ²H, −25.58 for ¹⁷O, 772 for ¹¹⁵In, 107 for ⁷¹Ga and 122 for ⁶⁷Zn, in mb (Pyykkö, Mol. Phys. 116, 1328, 2018), the last good to 8%. The cores are frozen, so their polarisation is left out. The atoms described are any H, any hydroxyl's O, the nearest metal to any H on metal and, where electrons are trapped, the nearby metal or pair of metals whose spheres gain most s electrons in r²SCAN. Beside an H, those must also match the metals that hold the electrons in our DFT code. If that leaves no O or no metal, the most changed one is added, which is that within 4 Å whose 1s level the defect moves most, up or down. In, Ga and Zn count as bonded to O within 2.65, 2.35 and 2.5 Å, and to H within 2.45, 2.2 and 2.25, and H to O within 1.3.", "film's_making": "The film is modelled by 7 cubic, periodic and stoichiometric cells of 156 atoms, with no surface and no hydrogen of their own. A learned potential cooled each from a melt, at 30 K/ps from 1,900 to 700 K, at no pressure. Most compositions were cooled more slowly, but those like this one then tend to crystallise. 1 more of this film's cells was dropped for beginning to crystallise. r²SCAN relaxed the cells to zero pressure, though a cube keeps a shear stress of about 1 GPa, and aged them: it put a vacancy (neutral, and +2) or a proton at each O, or a hydride beside each metal atom, relaxed, undid that and relaxed again, and kept any form that was over 0.04 eV lower with no O–O or metal–metal bond. A wider search can still find lower ones. A sputtered or ALD film isn't made so, and its structure may differ.", "known_errors": "Against PySCF's r²SCAN with all electrons in 11 small molecules, the gradients at In, Ga and Zn were on average 10 to 12% too small with the usual potentials, and 2 to 4% with semicore ones, which free the next s and p shells. With either they were about 4% too small at O, and 3% too large at H. In four cells of amorphous InGaZnO₄, semicore potentials raised In's by 10%, Ga's by 9% and Zn's by 4%. No value here is corrected for that. In five defects' cells with the usual potentials, a cutoff of 600 eV or four k-points moved an element's in r²SCAN by under 1% on average. No larger cell was tried, and no second code has repeated a film.", "lab_check": "Against seven measured couplings of Zn, Ga and O in crystalline oxides and hydroxides, r²SCAN's median miss was 20%, which misses our bar of 15%, LAK's 20% and HSE06's 18%. r²SCAN's were 20 to 26% too small at three Ga, 43% at the one Zn, and up to 17% too large at three O. With semicore potentials, which we tried afterwards, its median miss was 18%. We found none at In or H, or in a film.", "series": "Quadrupole couplings: added H atoms in amorphous Ga–Zn oxide (Ga:Zn = 1:2)", "cell": {"name": "cell 3, site 128", "atoms_with_no_defect": "Ga24 Zn48 O84", "side_Å": 12.61, "film's_density_g/cm³": 5.14}, "charge": "+1", "hydrogen_is": "a hydroxyl", "atoms_within_4_Å_of_the_defect_or_described_below,_by_their_numbers_in_this_cell,_xyz_in_Å": "H 156: 0.00 0.00 0.00; O 117: -0.60 0.74 -0.20; O 148: 2.16 -0.50 -0.12; Zn 67: -0.09 0.80 -2.35; Ga 3: -2.46 0.53 -0.14; Zn 51: -0.09 2.47 0.81; O 80: -0.13 -1.14 -2.40; Zn 47: 2.42 0.52 1.49; O 87: 1.24 1.89 1.94; Zn 29: 2.05 -2.27 0.75; O 143: 1.67 1.53 -2.30; Ga 6: 2.83 0.27 -1.66; O 128: -2.93 -0.49 -1.54; O 94: -3.15 -0.13 1.39; O 130: -0.99 -1.60 2.99; O 91: 2.10 -1.19 2.66; O 127: -0.10 3.50 -0.79; Zn 53: -1.89 -2.00 -2.32; Ga 5: 1.38 -2.13 -2.60; O 106: 0.37 -3.56 1.16; O 104: -3.13 2.22 -0.43; O 81: 1.77 -3.24 -1.13; O 86: -1.58 1.92 -3.05", "nuclei": [{"nucleus": "²H of atom 156", "is": "a hydroxyl's H", "neighbours_(and_how_many_O_each_metal_has)": "nearest O at 0.974 and 2.22 Å; its O has Ga at 1.87 Å (4 O), Zn at 2.08 Å (4 O), Zn at 2.20 Å (4 O)", "C_Q_MHz": {"r²SCAN": 0.275, "LAK": 0.274, "HSE06": 0.276}, "η": {"r²SCAN": 0.01, "LAK": 0.01, "HSE06": 0.01}}, {"nucleus": "¹⁷O of atom 117", "is": "a hydroxyl's O", "neighbours_(and_how_many_O_each_metal_has)": "Ga at 1.87 Å (4 O), Zn at 2.08 Å (4 O), Zn at 2.20 Å (4 O); H at 0.974 Å", "from_the_defect_Å": 0.97, "in_the_perfect_film": "Ga at 1.79 Å (4 O), Zn at 1.93 Å (4 O), Zn at 1.97 Å (4 O)", "moved_from_there_Å": 0.11, "in_the_perfect_film_in_r²SCAN": {"C_Q_MHz": 3.32, "η": 0.57}, "C_Q_MHz": {"r²SCAN": -6.42, "LAK": -6.59, "HSE06": -6.49}, "η": {"r²SCAN": 0.33, "LAK": 0.32, "HSE06": 0.34}}, {"nucleus": "⁷¹Ga of atom 3", "is": "the most changed metal within 4 Å", "neighbours": "O at 1.79, 1.80, 1.85 and 1.87 Å; nearest metal Zn at 3.21 Å", "from_the_defect_Å": 2.52, "in_the_perfect_film": "O at 1.79, 1.82, 1.83 and 1.88 Å; nearest metal Zn at 3.01 Å", "moved_from_there_Å": 0.05, "in_the_perfect_film_in_r²SCAN": {"C_Q_MHz": -14.3, "η": 0.96}, "C_Q_MHz": {"r²SCAN": -11.8, "LAK": -11.9, "HSE06": -12.2}, "η": {"r²SCAN": 0.87, "LAK": 0.88, "HSE06": 0.89}}], "other_atoms_within_4_Å": {"columns": "the atom (and its neighbours), its distance from the defect in Å, C_Q in MHz in the perfect film in r²SCAN, the same here in r²SCAN, LAK and HSE06, and η here in r²SCAN", "rows": ["O 148 (GaZn2) 2.22 4.39 -4.16 -3.95 -4.35 0.77", "Zn 67 (4 O) 2.48 13.3 28.6 29.5 29.4 0.23", "Zn 51 (4 O) 2.61 20.9 -31.1 -31.4 -32.8 0.45", "O 80 (GaZn2) 2.66 5.43 5.36 4.92 5.54 0.42", "Zn 47 (4 O) 2.89 -30.8 -22.5 -22.7 -23.6 0.93", "O 87 (Zn3) 2.98 3.95 4.39 3.90 4.60 0.35", "Zn 29 (5 O) 3.15 21.1 16.6 17.0 16.8 0.28", "O 143 (GaZn2) 3.23 3.28 3.37 3.05 3.56 0.32", "Ga 6 (4 O) 3.29 -8.0 5.4 5.5 5.7 0.91", "O 128 (GaZn3) 3.34 -2.13 -2.65 -2.49 -2.82 0.27", "O 94 (Ga2Zn) 3.45 4.69 4.97 4.51 5.18 0.34", "O 130 (Ga3) 3.54 5.85 5.67 5.20 5.94 0.42", "O 91 (GaZn3) 3.59 2.93 2.87 2.74 -3.03 1.00", "O 127 (Zn4) 3.59 -1.30 1.27 -1.32 1.27 0.96", "Zn 53 (4 O) 3.60 18.0 17.5 17.9 18.0 0.66", "Ga 5 (4 O) 3.64 -11.4 -9.4 -9.4 -9.8 0.71", "O 106 (GaZn3) 3.77 -2.52 -2.39 -2.22 -2.56 0.65", "O 104 (Ga2Zn2) 3.86 -3.00 -3.31 -3.14 -3.46 0.75", "O 81 (GaZn3) 3.86 -2.66 -2.76 -2.66 -2.86 0.30", "O 86 (GaZn3) 3.94 2.71 2.46 2.33 2.55 0.78"]}, "run_times": ["r²SCAN ground state, with core levels and field gradients, in VASP, 2 runs (156 to 157 atoms): 485 to 629 s each on 16 vCPUs (AMD EPYC).", "LAK ground state, with core levels and field gradients, in VASP (157 atoms): 650 s on 16 vCPUs (Intel Xeon).", "HSE06 ground state, with core levels and field gradients, in VASP (157 atoms): 2,763 s on 16 vCPUs (AMD EPYC)."]}